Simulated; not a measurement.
{"formula": "NaTl3Cu4Te2O12", "space_group": "C2/m", "property": "lattice thermal conductivity", "of": {"temperature_K": 300}, "method": {"name": "the phonons' Boltzmann equation with three-phonon, four-phonon and isotope scattering but none by spins, and wave-like tunnelling between branches, on forces from r²SCAN", "program": "The DFT code, phono3py 4.13 and FourPhonon 1.3, with our own scripts for the force constants", "known_error": "In our test of r²SCAN near 300 K on 7 crystals with such strongly damped phonons, it was typically a factor of 1.4 from the measured value, and mostly too low. None of those was a metal or a magnet, or held hydrogen."}, "notes": ["The crystal is taken as perfectly ordered, and any mixing of its elements on one kind of site, as in a solid solution, would usually lower the conductivity, and greatly if their masses differ widely.", "The conductivity is a mean over directions, for the perfect lattice as it is at 0 K, whether or not that survives to this temperature.", "The force constants were fitted to the forces in 36 randomly displaced supercells, with Born charges found by perturbation theory with PBEsol+U, on the crystal as relaxed in that, with a U of 7 eV on Cu.", "The forces are those of the antiferromagnetic state that was calculated, at 0 K. Heat that the spins carry is left out, and so is their scattering of phonons. That scattering would lower the lattice's part, above all where the spins are disordered. In our test at 300 K, MnF₂, MnO and MnTe, and NiO and Fe₂O₃ with a U, came out at 0.7 to 1.4 times their measured conductivities, but Cr₂O₃ at 3.4 times.", "The strongest bonds set the cubic forces' share, which says little of a loosely held atom.", "The carriers' medians are weighted by the heat that each mode carries, and that of the free path needn't be the product of the other two. These medians follow whichever modes still carry the heat, so more scattering can raise them.", "The carriers' speed along a direction is only its part that way, and the figures that name no direction are of the mean.", "Branches are counted from the lowest at each wavevector.", "The phonons' mesh has 270 wavevectors, and a listed mode's share of the heat is that of all its equivalent wavevectors together. The modes nearest Γ also stand for the longer waves that the mesh misses, so their shares, and those of the lowest frequencies, depend on the mesh. The four-phonon rates are sampled at random, so the lifetime and share of a mode that is scattered mostly that way can be far off.", "Tunnelling between branches is in the conductivity, and is left out of the shares of the heat and of the medians.", "An element's sites are numbered in the order in which the structure lists them.", "The heat capacity and the diffusivity too are the vibrations' alone.", "Wavevectors q are in the reciprocal axes of the conventional cell.", "The vibrations are calculated without spin–orbit coupling, which can shift them with such heavy atoms.", "The remaining notes are on the crystal's structure and ground state.", "r²SCAN binds monovalent Cu in oxides too weakly against divalent Cu and the metal, by about 0.1 eV for each Cu atom in our test against measurement. So it makes Cu₂O unstable against CuO and Cu, though the real one is stable.", "r²SCAN can choose the wrong magnetic order, or give one to a crystal that really has none."], "caution": "Some of these results are doubtful; see the notes after them.", "structure": {"cell": {"a": 13.003, "b": 9.377, "c": 5.236, "beta": 104.82}, "sites": [["Na", "2a", 0, 0, 0], ["Tl", "2b", 0, 0.5, 0], ["Tl", "4h", 0, 0.2501, 0.5], ["Cu", "8j", 0.2368, 0.1639, 0.2594], ["Te", "4i", 0.2128, 0, 0.764], ["O", "4i", 0.1116, 0, 0.4352], ["O", "4i", 0.3046, 0, 0.1333], ["O", "8j", 0.1415, 0.1505, 0.9062], ["O", "8j", 0.1981, 0.3567, 0.352]], "relaxed_in": "r²SCAN", "starting_structure": "a calculated one from the Materials Project"}, "values": {"conductivity_W_per_m_K": 0.83, "conductivity_by_axis_W_per_m_K": {"a": 0.38, "b": 0.9, "c": 1.2}, "principal_conductivities_W_per_m_K": [0.36, 0.9, 1.2], "isotopically_pure_conductivity_W_per_m_K": 0.83, "conductivity_in_100_nm_grains_W_per_m_K": 0.82, "conductivity_by_axis_within_one_100_nm_grain_W_per_m_K": {"a": 0.37, "b": 0.89, "c": 1.2}, "frequency_below_which_heat_is_carried_in_100_nm_grains_cm-1": {"50%": 144, "90%": 391}, "percent_of_heat_by_the_lowest_three_branches_in_100_nm_grains": 10, "lattice_thermal_diffusivity_mm2_per_s": 0.35, "isochoric_heat_capacity_MJ_per_m3_K": 2.38, "heat_carriers": {"median_free_path_nm": 1.2, "median_speed_km_per_s": 1.3, "median_lifetime_ps": 0.94, "percent_of_heat_capacity_that_carries_half_the_heat": 8.9}, "heat_carriers_along_the_best_direction": {"median_speed_km_per_s": 1.2, "median_lifetime_ps": 0.99, "percent_of_heat_capacity_that_carries_half_the_heat": 4.6}, "heat_carriers_along_the_worst_direction": {"median_speed_km_per_s": 0.74, "median_lifetime_ps": 1.2, "percent_of_heat_capacity_that_carries_half_the_heat": 1.3}, "frequency_below_which_heat_is_carried_cm-1": {"50%": 144, "90%": 390}, "percent_of_heat_by_frequency_cm-1": {"0 to 50": 17, "50 to 100": 15, "100 to 150": 22, "150 to 200": 13, "200 to 250": 7, "250 to 300": 5, "300 to 350": 4, "350 to 400": 9, "400 to 450": 3, "450 to 500": 2, "over 500": 4}, "percent_of_heat_by_branch": {"1": 4, "2": 3, "3": 4, "4": 1, "5": 3, "6": 2, "7 to 66": 83}, "modes_that_carry_the_most_heat": [{"branch": 5, "at": "q = (1/3, 0, 0)", "equivalent_wavevectors": 2, "frequency_cm-1": 31, "speed_km_per_s": 3.0, "lifetime_ps": 3.3, "percent_of_heat": 1.2}, {"branch": 1, "at": "q = (0, 0, 1/9)", "equivalent_wavevectors": 2, "frequency_cm-1": 12, "speed_km_per_s": 1.8, "lifetime_ps": 12, "percent_of_heat": 1.2}, {"branch": 2, "at": "q = (1/3, 0, 0)", "equivalent_wavevectors": 2, "frequency_cm-1": 13, "speed_km_per_s": 1.5, "lifetime_ps": 9.5, "percent_of_heat": 0.9}, {"branch": 19, "at": "q = (1/3, 1/5, −1/3)", "equivalent_wavevectors": 4, "frequency_cm-1": 135, "speed_km_per_s": 3.5, "lifetime_ps": 1.4, "percent_of_heat": 0.8}, {"branch": 3, "at": "q = (1/3, 1/5, −1/9)", "equivalent_wavevectors": 4, "frequency_cm-1": 28, "speed_km_per_s": 2.5, "lifetime_ps": 1.8, "percent_of_heat": 0.7}, {"branch": 19, "at": "q = (2/3, 0, −1/3)", "equivalent_wavevectors": 2, "frequency_cm-1": 131, "speed_km_per_s": 4.1, "lifetime_ps": 1.9, "percent_of_heat": 0.7}, {"branch": 1, "at": "q = (0, 1/5, 0)", "equivalent_wavevectors": 2, "frequency_cm-1": 9, "speed_km_per_s": 1.1, "lifetime_ps": 15, "percent_of_heat": 0.7}, {"branch": 19, "at": "q = (0, 1/5, 1/3)", "equivalent_wavevectors": 4, "frequency_cm-1": 134, "speed_km_per_s": 3.1, "lifetime_ps": 1.5, "percent_of_heat": 0.6}], "heat_capacity_weighted_anharmonic_linewidth_percent_of_frequency": 6.7, "that_linewidth_without_four_phonon_scattering_percent": 4.2, "cubic_forces_at_classical_thermal_displacements_percent_of_harmonic": 16, "four_phonon_percent_of_heat_carrying_phonons_scattering": 22, "tunnelling_percent_of_conductivity": 42}, "ground_state": {"method": "r²SCAN", "program": "dft", "energy_above_hull_meV_per_atom": 10, "magnetic_order": "antiferromagnetic"}, "notes_on_the_results": {"notes": ["The direction of the lowest principal value lies 7° from the normal to b and c.", "The conductivity would be 20% higher without four-phonon scattering, and unchanged in the relaxation-time approximation.", "Our own correction for the longest sound waves, which phono3py's mesh samples poorly, gives 2% of the conductivity.", "The grains' walls are taken to scatter every phonon. The conductivity in grains includes 0.34 W/(m K) of tunnelling, which was calculated again with the walls' scattering added to the modes' widths. The values by axis within one grain include tunnelling.", "Tunnelling isn't calculated again for the mean values without four-phonon scattering and with one isotope of each element, but is held at 0.34 W/(m K).", "By the fitted force constants, the lowest optical mode at Γ is 25 cm⁻¹, moving the atoms mostly along b, with 70% of its kinetic energy on Tl (69% on Tl1) and 11% on Te; and the lowest mode of the waves that double the cell, at q = (0, 0, 1/2), is 10 cm⁻¹, with 98% of its kinetic energy on Tl (64% on Tl1 and 34% on Tl2). Under 40 cm⁻¹ the fit can be off by tens of cm⁻¹, and can hide a weak instability. A mode can be low because its atoms are heavy, so these shares needn't show which atom is held most loosely.", "At 300 K its phonons are strongly damped. Heat then also shifts their frequencies, which is left out, and can change the value by a third or more.", "A separate calculation of its harmonic spectrum, by frozen waves, found no imaginary mode at its own wavevectors.", "The remaining notes are on the crystal's structure and ground state.", "Without a U, the gap in r²SCAN of a compound with moments on an open d shell can be several times too narrow."]}, "run_times": {"this_property": ["Drawing of randomly displaced supercells: 3 s on 4 vCPUs (AMD EPYC).", "r²SCAN single point, 40 runs (spin-polarised): from 32 s (132 atoms, 4 k-points) to 7.8 min (220 atoms, 9 k-points) on 16 vCPUs, summing to 71 min.", "PBEsol+U single point, 2 runs (44 atoms, 18 k-points, spin-polarised): 10 to 16 s each on 16 vCPUs.", "PBEsol+U search for the lowest filling of the orbitals (44 atoms, 4 k-points, spin-polarised, light settings): 28 s on 4 vCPUs (Intel Xeon).", "PBEsol+U relaxation, 2 runs (44 atoms, spin-polarised): 18 s (60 k-points, 2 steps) and 28 s (18 k-points, 8 steps) on 16 vCPUs.", "PBEsol+U single point with band energies, 2 runs (44 atoms, 60 k-points, spin-polarised): 22 s (bands at 18 k-points) and 42 s (bands at 59 k-points) on 16 vCPUs (AMD EPYC).", "PBEsol+U DFPT permittivity and Born charges with their ground state (44 atoms, 45 k-points, further k-points of its own for the field's response, spin-polarised): 4.0 min on 16 vCPUs (Intel Xeon).", "phono3py and FourPhonon, phonon Boltzmann transport with three-phonon scattering and randomly sampled four-phonon processes, after a fit of force constants to given forces (22 atoms, 270 three-phonon q-points): 5.6 min on 16 vCPUs (Intel Xeon).", "Together these used 22 vCPU-hours."]}}